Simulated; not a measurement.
{"formula": "TlCoNbSe3", "space_group": "P2_1/m", "property": "orbital make-up of the electronic states", "method": {"name": "r²SCAN, with Löwdin's projections of the states", "program": "our DFT code", "known_error": "In our tests on 61 crystals, our DFT code and VASP agreed within 0.05 eV on a centre and 1 point on a share nine times in ten, but another choice of orbitals often changes a share by 10 to 60% of itself, and typically moves a centre by 0.1 eV, or by 0.3 for an early metal's d and 0.7 for a metal's p."}, "notes": ["Our DFT code projects the states on free atoms' orbitals, made orthogonal by Löwdin's method, and our own script averages over energy, so counts and shares are approximate.", "A shell's centre is the mean energy of the middle 80% of its filled states, over all its element's atoms, and its marks are the means around their 10% and 90% points. Its count includes its share of the bonds, so a formally empty shell has one too.", "Energies are from the valence-band top, and states are counted down to −12 eV, or −17 for Tl 6s, Tl 6p, Nb 4d and Se 4p. A shell may have gaps between its marks, so its centre is a mean and needn't be a level. Weight in a distant band can pull a mark far out, and the centre too.", "The shares of the highest filled and the lowest empty state are means over any states that are degenerate with them. Those within 0.3 eV can differ, since a flatter band nearby can outweigh that state.", "The rest of the states lies in shells that aren't named, such as most elements' outer s, or in no orbital, as between the atoms. Most metals' empty p shells aren't projected on, so their neighbours' counts and shares take in part of that weight.", "These states are calculated without spin–orbit coupling, which would split Se 4p and Tl 6p.", "The remaining notes are on the crystal's structure and ground state.", "r²SCAN's large moments can open a gap in a chalcogenide or pnictide of Fe, Co or Ni that is really a metal, as FeSe is, though a real gap may also be over twice as wide.", "r²SCAN can choose the wrong magnetic order, or give one to a crystal that really has none.", "r²SCAN puts the magnetic metals Cr, Fe and Co too low in energy beside many of their compounds, so this crystal's energy above the hull may be too high."], "caution": "The crystal's structure or ground state is in some doubt; see the notes after the results.", "values": {"filled_shells": {"Tl 6s": {"electrons_per_atom": 1.9, "centre_eV": -5.58, "lower_mark_eV": -7.3, "upper_mark_eV": -2.5}, "Tl 6p": {"electrons_per_atom": 1.0, "centre_eV": null, "lower_mark_eV": null, "upper_mark_eV": -1.5}, "Co 3d": {"electrons_per_atom": 7.7, "centre_eV": -2.31, "lower_mark_eV": -4.5, "upper_mark_eV": -0.7}, "Nb 4d": {"electrons_per_atom": 4.1, "centre_eV": -3.22, "lower_mark_eV": null, "upper_mark_eV": -0.8}, "Se 4p": {"electrons_per_atom": 4.5, "centre_eV": -3.7, "lower_mark_eV": -5.8, "upper_mark_eV": -1.5}}, "shares_within_0.3_eV_of_the_valence_band_top_percent": {"Co 3d": 46, "Nb 4d": 29, "Se 4p": 19, "Tl 6p": 2, "Tl 6s": 1, "the rest": 4}, "shares_within_0.3_eV_of_the_conduction_band_bottom_percent": {"Nb 4d": 59, "Se 4p": 15, "Co 3d": 12, "Tl 6p": 8, "Tl 6s": 1, "the rest": 5}, "shares_of_the_highest_filled_state_percent": {"Se 4p": 38, "Co 3d": 36, "Nb 4d": 13, "Tl 6s": 5, "Tl 6p": 4, "the rest": 4}, "shares_of_the_lowest_empty_state_percent": {"Nb 4d": 65, "Se 4p": 12, "Co 3d": 11, "Tl 6p": 6, "the rest": 5}}, "structure": {"cell": {"a": 8.306, "b": 3.645, "c": 9.956, "beta": 112.2}, "sites": [["Tl", "2e", 0.0119, 0.25, 0.211], ["Co", "2e", 0.4756, 0.25, 0.8928], ["Nb", "2e", 0.531, 0.25, 0.3186], ["Se", "2e", 0.2414, 0.25, 0.6642], ["Se", "2e", 0.319, 0.25, 0.0567], ["Se", "2e", 0.669, 0.25, 0.6164]], "relaxed_in": "r²SCAN", "starting_structure": "a calculated one from the Alexandria database"}, "ground_state": {"method": "r²SCAN", "program": "our DFT code", "energy_above_hull_meV_per_atom": 20, "magnetic_order": "antiferromagnetic"}, "notes_on_the_results": {"notes": ["Part of Tl 6p lies far down, among the s bands, which pull its lower mark down to −13.9 eV, and can pull its centre too, which comes out at −5.63 eV, so neither is given as a value.", "Part of Nb 4d lies far down, among the s bands, which pull its lower mark down to −8.3 eV, so that isn't given as a value.", "The remaining notes are on the crystal's structure and ground state.", "The ground state's band edges weren't searched for again with spin–orbit coupling, so its gap with that may be too wide."]}, "run_times": {"this_property": ["Our DFT code, r²SCAN single point with density of states (24 atoms, 72 k-points, 360-point k-mesh for the density of states, spin-polarised): 5.4 min on 16 vCPUs (Intel Xeon)."]}}